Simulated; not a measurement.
{"formula": "ZrGe2", "space_group": "Cmcm", "property": "lattice thermal conductivity", "of": {"temperature_K": 600}, "method": {"name": "the phonons' Boltzmann equation with three-phonon, four-phonon and isotope scattering but none by electrons, and wave-like tunnelling between branches, on forces from r²SCAN", "program": "The DFT code, phono3py 4.13 and FourPhonon 1.3, with our own scripts for the force constants", "known_error": "In our test on six metals, against the lattice's part in published calculations that have the electrons' scattering, three came within 15% and three were about 2 to 4 times too high, and four carbides and nitrides that we checked for their high values were 4 to 9 times too high."}, "notes": ["The conductivity is a mean over directions, for the perfect lattice as it is at 0 K, whether or not that survives to this temperature.", "The force constants were fitted to the forces in 156 randomly displaced supercells, without the long-range forces of Born charges, which need a gap.", "In r²SCAN the crystal has no gap, or one of under 0.1 eV. Heat that electrons carry, which is most of a good metal's, is left out, and so is their scattering of phonons. In our test, InAs, InSb and black phosphorus, whose calculated gaps are under 0.1 eV, came within 13% of their measured conductivities. Cu, TiC and θ-TaN came within 15% of the lattice's part in published calculations that have that scattering, but W was 4 times as high. Al was about 2 to 3.5 times as high as published even without it.", "The strongest bonds set the cubic forces' share, which says little of a loosely held atom.", "The carriers' medians are weighted by the heat that each mode carries, and that of the free path needn't be the product of the other two. These medians follow whichever modes still carry the heat, so more scattering can raise them.", "The carriers' speed along a direction is only its part that way, and the figures that name no direction are of the mean.", "Branches are counted from the lowest at each wavevector.", "The phonons' mesh has 2,550 wavevectors, and a listed mode's share of the heat is that of all its equivalent wavevectors together. The modes nearest Γ also stand for the longer waves that the mesh misses, so their shares, and those of the lowest frequencies, depend on the mesh. The four-phonon rates are sampled at random, so the lifetime and share of a mode that is scattered mostly that way can be far off.", "Tunnelling between branches is in the conductivity, and is left out of the shares of the heat and of the medians. Tunnelling isn't calculated again for any figure in grains, with one isotope or without four-phonon scattering.", "The grains' walls are taken to scatter every phonon.", "The heat capacity and the diffusivity too are the vibrations' alone.", "The supercells' electrons are smeared by 0.2 eV, which weakens any anomaly that comes from the Fermi surface.", "Wavevectors q are in the reciprocal axes of the conventional cell."], "values": {"conductivity_W_per_m_K": 6.9, "conductivity_by_axis_W_per_m_K": {"a": 8.2, "b": 3.3, "c": 9.2}, "isotopically_pure_conductivity_W_per_m_K": 7.3, "conductivity_in_100_nm_grains_W_per_m_K": 5.6, "lattice_thermal_diffusivity_mm2_per_s": 3.1, "isochoric_heat_capacity_MJ_per_m3_K": 2.24, "heat_carriers": {"median_free_path_nm": 11, "median_speed_km_per_s": 2.6, "median_lifetime_ps": 4.6, "percent_of_heat_capacity_that_carries_half_the_heat": 5.3}, "heat_carriers_along_the_best_direction": {"median_speed_km_per_s": 1.9, "median_lifetime_ps": 4.3, "percent_of_heat_capacity_that_carries_half_the_heat": 4.8}, "heat_carriers_along_the_worst_direction": {"median_speed_km_per_s": 2.1, "median_lifetime_ps": 7.3, "percent_of_heat_capacity_that_carries_half_the_heat": 0.46}, "frequency_below_which_heat_is_carried_cm-1": {"50%": 113, "90%": 171}, "percent_of_heat_by_frequency_cm-1": {"0 to 40": 15, "40 to 60": 9, "60 to 80": 9, "80 to 100": 10, "100 to 120": 13, "120 to 140": 16, "140 to 160": 13, "160 to 180": 7, "180 to 200": 4, "over 200": 4}, "percent_of_heat_by_branch": {"1": 14, "2": 14, "3": 22, "4": 10, "5": 8, "6": 7, "7 to 18": 24}, "modes_that_carry_the_most_heat": [{"branch": 3, "at": "q = (0, 1/5, 0)", "equivalent_wavevectors": 2, "frequency_cm-1": 22, "speed_km_per_s": 5.0, "lifetime_ps": 110, "percent_of_heat": 1.9}, {"branch": 3, "at": "q = (0, 0, 1/17)", "equivalent_wavevectors": 2, "frequency_cm-1": 30, "speed_km_per_s": 5.7, "lifetime_ps": 52, "percent_of_heat": 1.5}, {"branch": 3, "at": "q = (1/15, 0, 0)", "equivalent_wavevectors": 2, "frequency_cm-1": 31, "speed_km_per_s": 5.3, "lifetime_ps": 51, "percent_of_heat": 1.4}, {"branch": 3, "at": "q = (0, 1/5, 1/17)", "equivalent_wavevectors": 4, "frequency_cm-1": 37, "speed_km_per_s": 5.4, "lifetime_ps": 24, "percent_of_heat": 1.0}, {"branch": 3, "at": "q = (1/15, 1/5, 0)", "equivalent_wavevectors": 4, "frequency_cm-1": 39, "speed_km_per_s": 5.3, "lifetime_ps": 21, "percent_of_heat": 0.9}, {"branch": 3, "at": "q = (1/15, 1/5, 1/17)", "equivalent_wavevectors": 8, "frequency_cm-1": 52, "speed_km_per_s": 5.7, "lifetime_ps": 9.3, "percent_of_heat": 0.8}, {"branch": 1, "at": "q = (0, 1/5, 1/17)", "equivalent_wavevectors": 4, "frequency_cm-1": 22, "speed_km_per_s": 3.2, "lifetime_ps": 54, "percent_of_heat": 0.8}, {"branch": 1, "at": "q = (1/15, 0, 1/17)", "equivalent_wavevectors": 4, "frequency_cm-1": 23, "speed_km_per_s": 2.9, "lifetime_ps": 57, "percent_of_heat": 0.8}], "heat_capacity_weighted_anharmonic_linewidth_percent_of_frequency": 1.4, "cubic_forces_at_classical_thermal_displacements_percent_of_harmonic": 21, "four_phonon_percent_of_heat_carrying_phonons_scattering": 17, "tunnelling_percent_of_conductivity": 4}, "structure": {"cell": {"a": 3.815, "b": 15.235, "c": 3.77}, "sites": [["Zr", "4c", 0, 0.1062, 0.25], ["Ge", "4c", 0, 0.4425, 0.25], ["Ge", "4c", 0, 0.7496, 0.25]], "relaxed_in": "r²SCAN", "starting_structure": "a measured one from the Crystallography Open Database"}, "ground_state": {"method": "r²SCAN", "program": "dft", "energy_above_hull_meV_per_atom": 0, "magnetic_order": "none"}, "notes_on_the_results": {"notes": ["The conductivity would be 28% higher without four-phonon scattering, and 2% lower in the relaxation-time approximation.", "Our own correction for the longest sound waves, which phono3py's mesh samples poorly, gives 5% of the conductivity.", "A separate calculation of its harmonic spectrum, by frozen waves, found no imaginary mode at its own wavevectors."]}, "run_times": {"this_property": ["Drawing of randomly displaced supercells: 1 s on 4 vCPUs (Intel Xeon).", "r²SCAN single point, 154 runs: from 7 s (18 atoms, 60 k-points) to 82 s (30 atoms, 56 k-points) on 16 vCPUs, summing to 60 min.", "r²SCAN single point, 6 runs (18 atoms, 45 k-points): 23 to 26 s each on 4 vCPUs (AMD EPYC), summing to 2.5 min.", "phono3py and FourPhonon, phonon Boltzmann transport with three-phonon scattering and randomly sampled four-phonon processes, after a fit of force constants to given forces (6 atoms, 2,550 three-phonon q-points): 6.9 min on 16 vCPUs (Intel Xeon).", "Together these used 18 vCPU-hours."]}}